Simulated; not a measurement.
{"formula": "Ni6ZnAl8", "space_group": "R-3", "property": "surface energy and work function", "of": {"face": "(1 0 -1 1)", "terminations": ["Zn, with Ni at 0.27 Å beneath it as cut", "Ni, with Al at 0.38 Å, Al at 0.92 Å, Ni at 1.31 Å, Al at 1.58 Å, Ni at 1.86 Å, Al at 2.21 Å, Al at 2.79 Å, Ni at 3.14 Å and Al at 3.43 Å beneath it as cut"]}, "method": {"name": "r²SCAN on a slab", "program": "dft", "known_error": "In our r²SCAN tests, work functions were 0.2 eV too low on average and up to 0.7 (37 faces of 16 crystals), and five elements' mean surface energies within 21% of measurement; compounds' are untested."}, "notes": ["The slab has no spin, so any moment that Ni would take up at the face is left out.", "The surface stress is rough: in our test on one face of a metal, it went from 0.8 to 1.9 N/m with the mesh and the thickness.", "The cut breaks 21.9 Ni–Al (2.41 to 2.52 Å), 11.0 Al–Al (2.73 to 2.88 Å), 8.2 Ni–Ni (2.70 to 2.73 Å), 8.2 Ni–Zn (2.43 Å) and 8.2 Zn–Al (2.86 Å) bonds per nm², for the two new faces together.", "The slab's two sides differ, so its energy and stress are their means, and any pair of numbers is in the order of the terminations.", "The slab is bare and stoichiometric. A learned potential (PET-OMat) chose its cut and starting positions, from which r²SCAN relaxed it, with its middle held. A reconstruction may have been missed, and no other thickness was tried."], "values": {"mean_surface_energy_J_per_m2": 2.06, "work_function_eV": [4.25, 4.22], "mean_tensile_surface_stress_averaged_over_directions_N_per_m": 0.7, "outer_atoms_move_out_from_slab_middle_A": [{"Zn": -0.14}, {"Ni": -0.21}]}, "structure": {"cell": {"a": 6.931, "c": 14.621}, "sites": [["Ni", "18f", 0.0003, 0.3353, 0.9507], ["Zn", "3a", 0, 0, 0], ["Al", "6c", 0, 0, 0.3331], ["Al", "18f", 0.001, 0.3319, 0.1168]], "relaxed_in": "r²SCAN", "starting_structure": "a calculated one from the Alexandria database", "slab": {"atoms": 30, "thickness_A": 11.1, "surface_cell": {"a": 6.31, "b": 6.31, "gamma": 113.3}}}, "ground_state": {"method": "r²SCAN", "program": "dft", "energy_above_hull_meV_per_atom": 33, "magnetic_order": "none"}, "notes_on_the_results": {"notes": ["Another cut of this face gives 2.06 J/m²."]}, "run_times": {"this_property": ["The learned potential PET-OMat, first guess at the structure, which DFT may not use (15 atoms): 13 s on 4 vCPUs (AMD EPYC).", "The learned potential PET-OMat, screening and relaxations of candidate slabs, 5 runs: from 31 s (at most 112 atoms, 1 face) to 4.7 min (at most 112 atoms, 14 faces) on 16 vCPUs, summing to 8.2 min.", "r²SCAN relaxation in a fixed cell, 4 runs (cell with vacuum): from 90 s (30 atoms, 36 k-points, 5 steps) to 3.0 min (90 atoms, 16 k-points, 4 steps) on 16 vCPUs (Intel Xeon), summing to 9.2 min.", "r²SCAN single point, 8 runs: from 43 s (15 atoms, 972 k-points) to 5.3 min (90 atoms, 32 k-points, cell with vacuum) on 16 vCPUs, summing to 16 min.", "Together these used 8.9 vCPU-hours.", "These runs were for 4 cuts of its faces together."]}}